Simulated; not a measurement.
{"formula": "MnPt5Ga", "space_group": "P4/mmm", "property": "magnetic moments under pressure", "method": {"name": "r²SCAN, from cells of slightly less and more volume with the shape and atoms relaxed, at 0 K", "program": "dft", "known_error": "In our tests of r²SCAN on three strongly magnetic metals, the net moment's fall with pressure was within 12% of the measured one in two of them, but three times too small in YFe₂, and in 29 crystals whose d ln m/d ln V was 1 or more, another meta-GGA found no magnetic order in half, and typically differed by a factor of two in the rest."}, "notes": ["The values leave out spin–orbit coupling.", "The remaining notes are on the crystal's structure and ground state.", "r²SCAN can give a metal moments that are too large, or that the real one lacks, and can choose the wrong order."], "structure": {"cell": {"a": 3.903, "c": 7.225}, "sites": [["Mn", "1a", 0, 0, 0], ["Pt", "1c", 0.5, 0.5, 0], ["Pt", "4i", 0, 0.5, 0.2735], ["Ga", "1d", 0.5, 0.5, 0.5]], "relaxed_in": "r²SCAN", "starting_structure": "a calculated one from the Alexandria database"}, "values": {"log_moment_slope_with_log_volume": 0.32, "hydrostatic_bulk_modulus_GPa": 195}, "ground_state": {"method": "r²SCAN", "program": "dft", "energy_above_hull_meV_per_atom": 70, "magnetic_order": "ferromagnetic"}, "notes_on_the_results": {"notes": ["With 2% less and more volume (steps of 0.02 in ln V), and the shape and atoms relaxed, in the same magnetic order, the pressure changes by +4.11 and −3.69 GPa, which is a bulk modulus of 195 GPa. Each 1% of volume changes a by 0.25% and c by 0.50%.", "The integral of the spin density's size, which is 0.71 μB per atom, changes by −0.64% when squeezed and by +0.65% when stretched, so d ln m/d ln V is 0.32. The net moment changes by −0.035 and +0.039 μB per formula unit."]}, "run_times": {"this_property": ["r²SCAN relaxation in a fixed cell, 5 runs (7 atoms, 810 k-points, spin-polarised): from 17 s (1 step) to 23 s (3 steps) on 16 vCPUs (Intel Xeon), summing to 1.7 min."]}}